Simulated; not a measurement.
{"material": "amorphous La₆₄Al₂₇Zr₉ oxide", "family": "amorphous high-κ oxides", "design": {"base": "La", "second": "Zr", "second_percent": 9, "third": "Al", "third_percent": 27, "fourth": null, "fourth_percent": 0, "nitrogen": 0}, "nominal_atomic_percent": {"Al": 10.61, "La": 25.15, "O": 60.71, "Zr": 3.54}, "method": "One cell of this glass, which learned potentials quenched from the melt and DFT then relaxed. One cell's values scatter about the glass's. Springs kept the hot anions from pairing. So fast a quench leaves more disorder than a real glass has, and the composition may really crystallise or unmix. VASP then calculated the cells in r²SCAN+rVV10 at one k-point, without spin. A cell counts as relaxed if no force is over 0.15 eV/Å. A learned potential proposes how the ions follow a strain or a field, and directions in which it slides are pinned. That can leave one cell's modulus a fifth too high. The moduli are Voigt's averages, an upper bound. Neighbours are counted within 1.32 times the cation's usual distance to its three nearest anions, and their means are over the cations. The mean bond length averages each kind of bond's median. The formation energy is from the elements' crystals and molecules, whose runs had their own cutoff and k-meshes, with no correction. The electrons' responses are plain r²SCAN's. The spectrum is of independent electrons on a finer mesh, with the empty bands raised by HSE06's shift. Tauc's line is fitted where α is 30,000 to 200,000 per cm, and no gap is given where it ends well below the cells' lowest transitions. The index is at 633 nm, from ε∞ in a finite field, with that spectrum's dispersion.", "check_against_measurements": {"summary": "Against measurements on dense films and bulk glasses of oxides and oxynitrides, this method's mean error, and its root-mean-square error in a change, were: density 1% low and 5% (45 cases); Young's modulus 18% low and 21% (29 cases); index 1% high and 3% (34 cases); dielectric constant κ 3% low and 37% (76 cases); Tauc gap 13% low and 23% (31 cases, and 1 with no value). Over amorphous materials of all sorts, they were 1% high and 2% for 50 bond lengths, and 1% high and 13% for 53 coordination numbers. No formation energy or thermal conductivity was compared.", "properties": {"density": {"bar": "met", "least_change_taken_as_resolved": "12%"}, "Young's modulus": {"bar": "missed, with an error in a change of 21% (23% among films), against a bar of 11% and 64% for predicting no change", "least_change_taken_as_resolved": "26%"}, "refractive index": {"bar": "missed, with an error in a change of 4.1% among films, against a bar of 3.5% and 19% for predicting no change", "least_change_taken_as_resolved": "7%"}, "dielectric constant κ": {"bar": "missed, with an error in a change of 37% (45% among films), against a bar of 15% and 90% for predicting no change", "least_change_taken_as_resolved": "57%"}, "Tauc gap": {"bar": "missed, with an error in a change of 23%, against a bar of 9% and 39% for predicting no change", "least_change_taken_as_resolved": "26%"}, "mean bond length": {"bar": "missed, with an error in a change of 2.7% among films, against a bar of 2% and 22% for predicting no change", "least_change_taken_as_resolved": "4%"}, "mean coordination number": {"bar": "missed, with an error in a change of 13% (15% among films), against a bar of 10% and 69% for predicting no change", "least_change_taken_as_resolved": "17%"}}}, "known_limit": "In the comparison with measurements, five of nine films with much La or Zr had a calculated κ of 1.6 to 1.8 times the measured one, though two of LaLuO₃ had a third too little. So a rise in κ that comes from adding either may not be real.", "atoms_in_the_cell": {"Al": 11, "La": 25, "O": 60, "Zr": 3}, "density_g_per_cm3": 5.509, "youngs_modulus_gpa": 88.45, "mean_coordination": 5.923, "mean_bond_length_angstrom": 2.31, "formation_energy_ev_per_atom": -3.596, "static_dielectric_constant": 18.817, "refractive_index": 1.979, "tauc_gap_ev": 5.494, "bulk_modulus_gpa": 92.629, "shear_modulus_gpa": 32.983, "electronic_dielectric_constant": 3.809, "hse06_gap_between_levels_at_gamma_ev": 5.043, "failures": [], "structure_from_the_learned_potential": {"cubic_cell_side_angstrom": 11.491, "positions_angstrom": {"Al": [[4.622, 4.107, 4.469], [11.148, 1.057, 4.748], [5.427, 6.807, 6.076], [7.873, 3.679, 1.507], [2.377, 1.914, 1.05], [8.869, 10.84, 6.462], [1.587, 6.275, 0.322], [7.167, 7.115, 1.699], [5.495, 5.687, 8.763], [4.456, 1.506, 3.055], [4.479, 10.433, 1.367]], "La": [[2.709, 5.162, 6.974], [9.524, 9.557, 3.377], [7.094, 0.598, 1.11], [10.438, 1.796, 1.765], [7.261, 1.473, 4.707], [6.008, 10.984, 8.232], [3.258, 7.396, 2.828], [8.302, 5.299, 10.38], [0.934, 3.131, 9.966], [0.867, 9.736, 1.135], [8.931, 1.648, 9.61], [5.173, 8.168, 10.866], [3.092, 8.754, 7.415], [4.761, 4.841, 1.104], [3.049, 1.565, 7.005], [0.126, 7.468, 5.341], [8.56, 7.748, 7.665], [6.018, 9.597, 4.31], [8.771, 9.496, 10.809], [8.318, 6.065, 4.42], [0.067, 10.69, 7.782], [1.495, 4.022, 3.415], [2.267, 10.702, 4.445], [10.668, 3.957, 6.562], [5.271, 2.563, 10.093]], "O": [[9.098, 11.316, 8.139], [1.41, 5.87, 2.021], [0.964, 5.245, 5.385], [9.8, 6.122, 6.259], [4.294, 9.692, 9.217], [6.466, 3.141, 0.587], [2.749, 1.859, 2.808], [3.355, 3.027, 0.051], [5.435, 2.95, 3.427], [4.682, 0.711, 1.459], [0.845, 2.86, 1.15], [6.947, 7.593, 5.801], [10.481, 3.135, 8.741], [9.196, 3.587, 0.316], [5.046, 0.422, 4.259], [1.014, 5.446, 10.349], [8.259, 3.609, 5.87], [4.08, 0.861, 9.112], [1.002, 0.787, 5.856], [7.822, 7.452, 0.111], [1.35, 8.841, 3.259], [9.593, 0.595, 5.452], [3.315, 9.785, 0.231], [4.049, 9.716, 2.908], [10.051, 7.298, 3.767], [8.268, 2.39, 2.626], [7.412, 3.34, 9.073], [6.03, 1.936, 6.886], [0.727, 7.791, 11.378], [7.109, 8.979, 9.153], [11.401, 0.043, 3.296], [1.441, 0.762, 8.872], [1.634, 3.474, 7.806], [9.295, 0.503, 0.126], [7.653, 11.037, 3.21], [7.169, 10.761, 6.091], [7.534, 5.345, 2.035], [7.112, 5.753, 8.062], [9.916, 6.353, 9.23], [5.419, 7.118, 1.661], [5.732, 5.708, 10.466], [11.077, 2.748, 4.25], [4.783, 4.157, 8.254], [6.065, 9.949, 0.725], [3.319, 3.416, 5.408], [4.649, 6.838, 7.737], [1.248, 9.432, 6.117], [3.309, 6.599, 0.277], [6.785, 0.708, 10.144], [9.737, 9.341, 6.124], [1.262, 7.008, 7.757], [10.126, 9.518, 1.213], [3.796, 5.131, 3.317], [1.818, 0.472, 0.188], [4.181, 7.699, 5.201], [5.629, 5.073, 5.595], [3.702, 10.807, 6.504], [10.383, 8.92, 9.16], [1.588, 9.559, 9.18], [7.572, 8.058, 3.111]], "Zr": [[2.764, 11.015, 9.993], [6.767, 3.747, 7.186], [0.186, 7.309, 9.45]]}}, "structure_relaxed_by_dft": {"cubic_cell_side_angstrom": 11.467, "positions_angstrom": {"Al": [[4.625, 4.103, 4.45], [11.137, 1.056, 4.741], [5.402, 6.797, 6.057], [7.863, 3.67, 1.502], [2.369, 1.9, 1.052], [8.849, 10.82, 6.447], [1.586, 6.25, 0.319], [7.154, 7.109, 1.697], [5.487, 5.676, 8.745], [4.449, 1.514, 3.044], [4.459, 10.417, 1.364]], "La": [[2.708, 5.15, 6.964], [9.51, 9.53, 3.382], [7.072, 0.602, 1.099], [10.42, 1.765, 1.775], [7.25, 1.472, 4.697], [5.996, 10.959, 8.221], [3.247, 7.38, 2.813], [8.303, 5.299, 10.37], [0.948, 3.138, 9.955], [0.868, 9.705, 1.152], [8.907, 1.663, 9.591], [5.179, 8.151, 10.845], [3.084, 8.727, 7.407], [4.753, 4.839, 1.096], [3.083, 1.569, 6.981], [0.132, 7.449, 5.323], [8.544, 7.741, 7.645], [6.009, 9.574, 4.286], [8.757, 9.502, 10.775], [8.282, 6.055, 4.423], [0.064, 10.679, 7.75], [1.499, 4.005, 3.406], [2.281, 10.67, 4.449], [10.634, 3.948, 6.537], [5.255, 2.561, 10.067]], "O": [[9.067, 11.295, 8.126], [1.411, 5.839, 2.015], [0.963, 5.231, 5.363], [9.763, 6.108, 6.248], [4.269, 9.666, 9.202], [6.456, 3.126, 0.583], [2.737, 1.85, 2.812], [3.344, 3.018, 0.056], [5.443, 2.948, 3.411], [4.65, 0.715, 1.444], [0.837, 2.845, 1.141], [6.913, 7.601, 5.784], [10.469, 3.125, 8.704], [9.182, 3.582, 0.304], [5.038, 0.428, 4.246], [1.036, 5.438, 10.307], [8.232, 3.612, 5.833], [4.058, 0.86, 9.109], [1.015, 0.797, 5.849], [7.786, 7.456, 0.102], [1.331, 8.818, 3.272], [9.585, 0.609, 5.458], [3.302, 9.744, 0.24], [4.027, 9.707, 2.907], [10.022, 7.264, 3.752], [8.257, 2.384, 2.618], [7.398, 3.344, 9.048], [6.005, 1.936, 6.873], [0.713, 7.76, 11.378], [7.092, 8.962, 9.129], [11.383, 0.03, 3.296], [1.423, 0.727, 8.876], [1.69, 3.433, 7.811], [9.271, 0.506, 0.121], [7.654, 11.021, 3.201], [7.154, 10.735, 6.074], [7.518, 5.339, 2.012], [7.097, 5.747, 8.035], [9.909, 6.361, 9.22], [5.407, 7.118, 1.672], [5.719, 5.693, 10.448], [11.052, 2.74, 4.231], [4.772, 4.148, 8.231], [6.05, 9.932, 0.747], [3.327, 3.403, 5.388], [4.637, 6.822, 7.718], [1.237, 9.417, 6.111], [3.306, 6.594, 0.281], [6.77, 0.699, 10.122], [9.718, 9.322, 6.101], [1.266, 6.985, 7.731], [10.099, 9.523, 1.213], [3.795, 5.118, 3.301], [1.804, 0.448, 0.211], [4.129, 7.66, 5.187], [5.624, 5.071, 5.576], [3.718, 10.757, 6.49], [10.352, 8.922, 9.133], [1.559, 9.496, 9.186], [7.555, 8.051, 3.109]], "Zr": [[2.741, 10.974, 9.976], [6.747, 3.75, 7.161], [0.209, 7.33, 9.434]]}}, "run_times": ["melt and quench on the learned potential PET-MAD-S 1.6 (with VASP's single points, to correct its pressure), 6 runs (97 to 102 atoms): 6,599 to 7,079 s each on 4 vCPUs (AMD EPYC).", "r²SCAN+rVV10 relaxation in VASP, 6 runs (97 to 102 atoms): 670 to 790 s each on 16 vCPUs (AMD EPYC).", "r²SCAN response to a field in VASP, 4 runs (97 to 102 atoms): 2,061 to 4,065 s each on 16 vCPUs (AMD EPYC, Intel Xeon).", "r²SCAN+rVV10 force constants in VASP, 4 runs (97 to 102 atoms): 757 to 1,688 s each on 16 vCPUs (AMD EPYC, Intel Xeon).", "r²SCAN+rVV10 elastic constants in VASP, 6 runs (97 to 102 atoms): 1,717 to 3,585 s each on 16 vCPUs (AMD EPYC).", "HSE06 levels in VASP, 4 runs (97 to 102 atoms): 372 to 579 s each on 16 vCPUs (AMD EPYC, Intel Xeon).", "r²SCAN optical spectrum in VASP, 4 runs (97 to 102 atoms): 1,369 to 2,041 s each on 16 vCPUs (AMD EPYC)."]}